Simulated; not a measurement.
{"material": "NiSi on GaSb(110)", "family": "semiconductors under one contact", "design": {"semiconductor": "GaSb", "face": "(110)", "contact": "NiSi"}, "name": "NiSi on GaSb(110)", "semiconductor": "GaSb", "semiconductor_face": "(110)", "contact": "NiSi", "contact_structure": "MnP type", "contact_space_group": "Pnma", "spin": "none, so any magnetic order is left out", "terminating_element": null, "segregated_element": null, "method": "Periodic cells of alternating semiconductor and contact, each with two interfaces and its own orientation of the contact, which takes the strain. The learned potential PET-MAD chose each cell's endings and arrangement. Our DFT code then relaxed all but the semiconductor's middle in r²SCAN (PAW, 480 eV). A barrier joins r²SCAN's Fermi level to the bulk's HSE06 band edges through the electrostatic potential in that middle, with spin–orbit coupling in the valence edge. It and the interface energy are means of the cell's two interfaces. The interface energy is against the bulk semiconductor and the strained contact, whose strain energy is the learned potential's, at the chemical potentials given, which are in the middle of any range that is left free, and against the pure element for any added atoms. That with no reservoir has each cell at the potentials that favour it least, of those that the two crystals allow. A relaxation has settled once its forces are under 0.12 eV/Å and the next step promises under 0.03 eV, or once they are under 0.35 eV/Å and two steps have gained under 0.03 eV.", "check_against_measurements": {"summary": "The calculated electron barriers were compared with 84 published values, for cleanly laid metals and a few silicides on 16 semiconductors, and their difference between two semiconductors under one contact was 0.42 eV off (root mean square), or 0.38 eV without two partly finished cases. Diamond, SiC, GaN and ZnO were then set aside, as their barriers had been 0.6 to 1.2 eV off in separate checks of changing the contact, and on the other eleven it was 0.30 eV off, against 0.58 eV for predicting none, with barriers that were 0.16 eV too low on average, and nearly 0.4 eV on ZnS, ZnTe and CdTe. The difference between two contacts on one III–V crystal was worse than predicting none, and so was that between two nitrides or other such compounds on Si or Ge. On Ge, counting a later comparison, six of the seven contacts that were calculated under 0.35 eV measure 0.49 to 0.60. The ordered alloys, InAs, GaSb, AlSb, AlP, BP, BAs, BeTe, CdSe, the polar faces of CdS, compound contacts on any of these but Si and Ge, hole barriers, interface energies and the effect of changing the face are unchecked.", "properties": {"electron barrier": {"bar": "missed, with an error in a change of 0.42 eV, against a bar of 0.40 and 1.50 for predicting no change, once two partly finished cases are counted", "least_change_taken_as_resolved": "0.45 eV"}}, "failed": {"a barrier's change between two contacts on one III–V crystal": "an error in a change of 0.22 eV, against a bar of 0.40 and 0.17 for predicting no change", "a barrier's change between two nitrides or other such compounds on Si or Ge": "an error in a change of 0.36 eV, against a bar of 0.40 and 0.26 for predicting no change"}}, "notes": ["every interface is clean and at 0 K; the search lets the outer 3 to 4 Å of each crystal mix, which for a reactive metal can take up most or all of the contact, as that may be only 11 Å thick", "the search is short and can miss the lowest arrangement, and the barriers have no image lowering or band bending", "the k-mesh is shifted to leave out the zone's centre, so states at a band's very edge aren't sampled; a negative barrier means that the Fermi level lies in the band, and its size is rough", "VASP supplied the band edges' small steps from the k-mesh to the true extrema, and the spin–orbit shift"], "electron_barrier_eV": 0.29, "hole_barrier_eV": 0.25, "hse06_band_gap_eV": 0.54, "interface_energy_J_per_m2": 0.99, "interface_energy_with_no_reservoir_J_per_m2": 1.26, "values_are": "means over the cells", "cells_without_a_result": 0, "barrier_standard_error_eV": 0.1, "barrier_standard_error_is": "from the 0.14 eV by which such a contact's cells usually scatter", "chemical_potentials_against_the_elements_eV": {"Ga": -0.23, "Sb": -0.23, "Ni": -0.48, "Si": -0.48}, "cells": [{"contact_face": "(001)", "contact_strains_percent": [5.8, -1.9], "area_angstrom2": 53.2, "formula": "Ga30Ni30Sb28Si24", "electron_barrier_eV": 0.24, "hole_barrier_eV": 0.3, "interface_energy_J_per_m2": 0.93, "k_mesh": [4, 4, 1], "largest_force_eV_per_angstrom": 0.039, "relaxation_settled": true, "thickest_mixed_layer_angstrom": 0.0, "contact_atoms": 54, "contact_atoms_over_3.6_angstrom_from_the_semiconductors": 26, "structure_from_the_learned_potential": {"lattice_angstrom": [[0.0, 6.132, 0.0], [-8.672, 0.0, 0.0], [-0.754, 1.011, 42.652]], "species": ["Ni", "Ni", "Ni", "Si", "Si", "Si", "Si", "Si", "Si", "Ni", "Ni", "Ni", "Ni", "Ni", "Ni", "Ga", "Ga", "Sb", "Ga", "Sb", "Sb", "Ga", "Sb", "Ga", "Ga", "Sb", "Sb", "Ga", "Sb", "Ga", "Sb", "Ga", "Sb", "Sb", "Ga", "Ga", "Sb", "Sb", "Ga", "Ga", "Sb", "Sb", "Ga", "Ga", "Sb", "Sb", "Ga", "Ga", "Sb", "Sb", "Ga", "Ga", "Sb", "Sb", "Ga", "Ga", "Ga", "Sb", "Ga", "Sb", "Ga", "Sb", "Sb", "Ga", "Ga", "Sb", "Ga", "Sb", "Sb", "Ga", "Sb", "Ga", "Ga", "Ni", "Ni", "Ni", "Ni", "Ni", "Ni", "Si", "Si", "Si", "Si", "Si", "Si", "Ni", "Ni", "Ni", "Ni", "Ni", "Ni", "Si", "Si", "Si", "Si", "Si", "Si", "Ni", "Ni", "Ni", "Ni", "Ni", "Ni", "Si", "Si", "Si", "Si", "Si", "Si", "Ni", "Ni", "Ni"], "cartesian_positions_angstrom": [[-7.707, 3.876, -18.314], [-4.824, 5.925, -18.329], [-1.888, 1.839, -18.3], [-4.231, 2.067, -17.789], [-7.139, 6.112, -17.757], [-1.341, 4.104, -17.716], [-3.893, 4.553, -16.847], [-6.714, 2.508, -16.846], [-0.973, 0.53, -16.627], [-3.258, 0.676, -16.324], [-6.271, 4.721, -16.154], [-0.302, 2.81, -16.14], [-7.592, 0.761, -15.669], [-1.987, 4.737, -15.605], [-4.719, 2.802, -15.617], [-5.303, 0.548, -15.155], [-2.287, 2.325, -14.874], [-8.471, 4.934, -14.342], [-6.898, 2.729, -14.274], [-3.97, 4.598, -13.954], [-2.13, 1.604, -12.131], [-0.014, 6.135, -11.904], [-6.527, 1.561, -11.878], [-4.29, 0.107, -11.81], [-2.159, 3.045, -9.852], [-0.012, 4.593, -9.758], [-4.316, 4.606, -9.731], [-6.5, 3.099, -9.721], [-2.166, 1.554, -7.627], [-0.012, 6.137, -7.588], [-6.503, 1.528, -7.583], [-4.32, 6.146, -7.57], [-4.336, 4.599, -5.42], [0.0, 4.599, -5.42], [-2.168, 3.066, -5.42], [-6.504, 3.066, -5.42], [-2.168, 1.533, -3.252], [-6.504, 1.533, -3.252], [0.0, 0.0, -3.252], [-4.336, 0.0, -3.252], [0.0, 4.599, -1.084], [-4.336, 4.599, -1.084], [-6.504, 3.066, -1.084], [-2.168, 3.066, -1.084], [-6.504, 1.533, 1.084], [-2.168, 1.533, 1.084], [-4.336, 0.0, 1.084], [0.0, 0.0, 1.084], [-4.336, 4.599, 3.252], [0.0, 4.599, 3.252], [-2.168, 3.066, 3.252], [-6.504, 3.066, 3.252], [-2.168, 1.533, 5.42], [-6.504, 1.533, 5.42], [0.0, 0.0, 5.42], [-4.336, 0.0, 5.42], [-6.496, 3.077, 7.571], [-0.008, 4.592, 7.582], [-2.189, 3.069, 7.589], [-4.343, 4.617, 7.626], [-0.011, 0.028, 9.721], [-6.501, 1.535, 9.731], [-2.197, 1.52, 9.757], [-4.345, 6.106, 9.852], [-6.473, 3.168, 11.811], [-0.043, 4.617, 11.878], [-2.198, 3.059, 11.902], [-4.313, 4.662, 12.132], [-6.164, 1.517, 13.95], [-0.424, 5.782, 14.274], [-1.995, 1.857, 14.34], [-4.48, 5.378, 14.875], [-7.497, 3.6, 15.149], [-6.913, 5.856, 15.615], [-4.182, 1.66, 15.607], [-1.115, 3.818, 15.666], [-2.493, 5.87, 16.137], [-8.468, 1.645, 16.152], [-5.452, 3.73, 16.325], [-3.168, 3.589, 16.628], [-6.087, 1.474, 16.848], [-0.236, 5.565, 16.846], [-3.54, 1.028, 17.716], [-0.664, 3.038, 17.754], [-6.428, 5.12, 17.787], [-4.083, 4.895, 18.303], [-7.022, 2.846, 18.326], [-1.238, 0.802, 18.315], [-5.545, 0.787, 18.992], [-2.666, 2.841, 18.91], [-8.438, 4.87, 18.983], [-7.908, 1.037, 19.469], [-4.988, 3.084, 19.43], [-2.115, 5.123, 19.459], [-7.482, 3.505, 20.527], [-4.576, 5.555, 20.512], [-1.714, 1.491, 20.495], [-1.147, 3.77, 20.996], [-6.943, 5.797, 20.998], [-4.04, 1.722, 21.0], [-8.391, 1.715, 21.664], [-5.478, 3.76, 21.642], [-2.591, 5.819, 21.661], [-6.04, 1.463, 22.121], [-3.128, 3.512, 22.144], [-0.268, 5.573, 22.162], [-0.674, 3.076, 23.2], [-6.455, 5.121, 23.182], [-3.547, 1.046, 23.217], [-6.995, 2.824, 23.666], [-4.099, 4.879, 23.661], [-1.223, 0.793, 23.744]]}, "structure_relaxed_in_r2scan": {"lattice_angstrom": [[0.0, 6.132, 0.0], [-8.672, 0.0, 0.0], [-0.76, 1.002, 42.685]], "species": ["Ni", "Ni", "Ni", "Si", "Si", "Si", "Si", "Si", "Si", "Ni", "Ni", "Ni", "Ni", "Ni", "Ni", "Ga", "Ga", "Sb", "Ga", "Sb", "Sb", "Ga", "Sb", "Ga", "Ga", "Sb", "Sb", "Ga", "Sb", "Ga", "Sb", "Ga", "Sb", "Sb", "Ga", "Ga", "Sb", "Sb", "Ga", "Ga", "Sb", "Sb", "Ga", "Ga", "Sb", "Sb", "Ga", "Ga", "Sb", "Sb", "Ga", "Ga", "Sb", "Sb", "Ga", "Ga", "Ga", "Sb", "Ga", "Sb", "Ga", "Sb", "Sb", "Ga", "Ga", "Sb", "Ga", "Sb", "Sb", "Ga", "Sb", "Ga", "Ga", "Ni", "Ni", "Ni", "Ni", "Ni", "Ni", "Si", "Si", "Si", "Si", "Si", "Si", "Ni", "Ni", "Ni", "Ni", "Ni", "Ni", "Si", "Si", "Si", "Si", "Si", "Si", "Ni", "Ni", "Ni", "Ni", "Ni", "Ni", "Si", "Si", "Si", "Si", "Si", "Si", "Ni", "Ni", "Ni"], "cartesian_positions_angstrom": [[-7.696, 3.881, -18.318], [-4.794, 5.929, -18.327], [-1.866, 1.837, -18.311], [-4.232, 2.075, -17.77], [-7.107, 6.125, -17.76], [-1.35, 4.116, -17.705], [-3.887, 4.549, -16.835], [-6.711, 2.5, -16.861], [-0.96, 0.533, -16.634], [-3.235, 0.687, -16.318], [-6.29, 4.714, -16.149], [-0.305, 2.825, -16.137], [-7.585, 0.774, -15.675], [-1.981, 4.74, -15.59], [-4.727, 2.798, -15.61], [-5.271, 0.519, -15.158], [-2.29, 2.325, -14.853], [-8.461, 4.93, -14.35], [-6.889, 2.694, -14.264], [-3.966, 4.544, -13.916], [-2.131, 1.61, -12.147], [-0.028, 6.11, -11.912], [-6.567, 1.568, -11.862], [-4.309, 0.138, -11.811], [-2.168, 3.05, -9.86], [-0.022, 4.598, -9.752], [-4.331, 4.613, -9.743], [-6.511, 3.099, -9.712], [-2.176, 1.558, -7.631], [-0.022, 6.139, -7.586], [-6.506, 1.526, -7.578], [-4.322, 6.141, -7.573], [-4.336, 4.599, -5.42], [0.0, 4.599, -5.42], [-2.168, 3.066, -5.42], [-6.504, 3.066, -5.42], [-2.168, 1.533, -3.252], [-6.504, 1.533, -3.252], [0.0, 0.0, -3.252], [-4.336, 0.0, -3.252], [0.0, 4.599, -1.084], [-4.336, 4.599, -1.084], [-6.504, 3.066, -1.084], [-2.168, 3.066, -1.084], [-6.504, 1.533, 1.084], [-2.168, 1.533, 1.084], [-4.336, 0.0, 1.084], [0.0, 0.0, 1.084], [-4.336, 4.599, 3.252], [0.0, 4.599, 3.252], [-2.168, 3.066, 3.252], [-6.504, 3.066, 3.252], [-2.168, 1.533, 5.42], [-6.504, 1.533, 5.42], [0.0, 0.0, 5.42], [-4.336, 0.0, 5.42], [-6.497, 3.072, 7.574], [-0.009, 4.589, 7.577], [-2.197, 3.07, 7.588], [-4.351, 4.621, 7.629], [-0.021, 0.027, 9.713], [-6.513, 1.541, 9.74], [-2.204, 1.525, 9.753], [-4.35, 6.11, 9.859], [-6.495, 3.196, 11.808], [-0.079, 4.628, 11.862], [-2.212, 3.038, 11.914], [-4.317, 4.667, 12.145], [-6.166, 1.471, 13.91], [-0.412, 5.751, 14.263], [-1.991, 1.849, 14.351], [-4.489, 5.378, 14.848], [-7.47, 3.573, 15.148], [-6.922, 5.851, 15.604], [-4.184, 1.655, 15.585], [-1.11, 3.829, 15.668], [-2.511, 5.874, 16.144], [-8.481, 1.638, 16.155], [-5.433, 3.738, 16.306], [-3.158, 3.582, 16.623], [-6.084, 1.468, 16.831], [-0.239, 5.555, 16.856], [-3.559, 1.042, 17.701], [-0.643, 3.045, 17.755], [-6.428, 5.118, 17.763], [-4.061, 4.888, 18.299], [-7.001, 2.842, 18.318], [-1.234, 0.797, 18.315], [-5.542, 0.78, 18.992], [-2.656, 2.828, 18.91], [-8.429, 4.868, 18.999], [-7.907, 1.049, 19.485], [-4.975, 3.088, 19.451], [-2.113, 5.134, 19.478], [-7.47, 3.505, 20.518], [-4.568, 5.554, 20.506], [-1.704, 1.485, 20.494], [-1.143, 3.779, 20.999], [-6.94, 5.813, 21.009], [-4.039, 1.727, 21.016], [-8.388, 1.727, 21.68], [-5.478, 3.771, 21.644], [-2.59, 5.822, 21.679], [-6.027, 1.458, 22.154], [-3.124, 3.511, 22.169], [-0.257, 5.574, 22.189], [-0.674, 3.088, 23.203], [-6.452, 5.133, 23.185], [-3.537, 1.047, 23.223], [-6.988, 2.822, 23.671], [-4.097, 4.867, 23.689], [-1.215, 0.78, 23.772]]}}, {"contact_face": "(101)", "contact_strains_percent": [5.8, -0.6], "area_angstrom2": 79.8, "formula": "Ga36Ni49Sb36Si48", "electron_barrier_eV": 0.35, "hole_barrier_eV": 0.19, "interface_energy_J_per_m2": 1.05, "k_mesh": [4, 4, 1], "largest_force_eV_per_angstrom": 0.047, "relaxation_settled": true, "thickest_mixed_layer_angstrom": 0.0, "contact_atoms": 97, "contact_atoms_over_3.6_angstrom_from_the_semiconductors": 66, "structure_from_the_learned_potential": {"lattice_angstrom": [[4.336, 6.132, 0.0], [-8.672, 6.132, 0.0], [2.118, -6.146, 40.837]], "species": ["Ni", "Ni", "Ni", "Si", "Ni", "Ni", "Ni", "Si", "Si", "Si", "Si", "Si", "Si", "Si", "Si", "Ni", "Si", "Si", "Si", "Ni", "Ni", "Ni", "Ni", "Ni", "Ni", "Ga", "Ga", "Sb", "Sb", "Ga", "Sb", "Sb", "Sb", "Ga", "Ga", "Sb", "Ga", "Ga", "Sb", "Ga", "Sb", "Ga", "Sb", "Sb", "Sb", "Sb", "Ga", "Ga", "Ga", "Sb", "Sb", "Sb", "Ga", "Ga", "Ga", "Sb", "Sb", "Sb", "Ga", "Ga", "Ga", "Sb", "Sb", "Sb", "Ga", "Ga", "Ga", "Sb", "Sb", "Sb", "Ga", "Ga", "Ga", "Sb", "Sb", "Sb", "Ga", "Ga", "Ga", "Ga", "Sb", "Sb", "Ga", "Sb", "Ga", "Ga", "Sb", "Ga", "Ga", "Sb", "Sb", "Sb", "Ga", "Sb", "Sb", "Ga", "Ga", "Ni", "Ni", "Ni", "Ni", "Si", "Si", "Si", "Ni", "Ni", "Si", "Si", "Si", "Si", "Si", "Si", "Si", "Ni", "Si", "Ni", "Ni", "Si", "Ni", "Ni", "Ni", "Ni", "Ni", "Ni", "Ni", "Ni", "Ni", "Si", "Si", "Si", "Si", "Si", "Si", "Si", "Si", "Si", "Si", "Si", "Si", "Ni", "Ni", "Ni", "Ni", "Ni", "Ni", "Ni", "Ni", "Ni", "Ni", "Ni", "Ni", "Si", "Si", "Si", "Si", "Si", "Si", "Si", "Si", "Si", "Si", "Si", "Si", "Ni", "Ni", "Ni", "Ni", "Ni", "Ni"], "cartesian_positions_angstrom": [[-3.473, 6.389, -16.127], [-0.617, 4.288, -16.122], [-6.415, 8.438, -16.061], [-4.848, 4.474, -16.071], [-2.836, 10.372, -16.089], [2.912, 6.316, -16.064], [0.046, 8.316, -16.064], [-7.734, 6.514, -15.985], [-1.978, 2.446, -15.949], [0.629, 6.098, -15.325], [-5.075, 10.354, -15.262], [-2.16, 8.137, -15.208], [-1.937, 5.497, -14.514], [-4.783, 7.537, -14.469], [0.821, 3.494, -14.408], [-4.247, 5.337, -14.052], [-0.742, 1.092, -14.054], [-3.736, 3.19, -14.048], [-6.488, 5.108, -14.004], [-7.219, 7.301, -13.915], [-1.414, 3.295, -13.866], [-3.41, 9.396, -13.824], [-0.5, 7.278, -13.714], [2.082, 5.556, -13.68], [-5.857, 9.275, -13.489], [-0.155, 5.056, -12.566], [-4.457, 11.132, -12.5], [1.705, 7.744, -12.179], [-2.3, 7.978, -12.059], [-4.196, 6.1, -11.843], [-6.349, 7.627, -11.604], [-0.052, 4.585, -9.881], [-4.32, 10.823, -9.804], [-2.156, 9.278, -9.757], [-2.173, 2.994, -9.729], [-4.274, 4.577, -9.704], [2.164, 3.178, -9.636], [-0.046, 6.104, -7.638], [-2.163, 7.697, -7.615], [-8.64, 6.16, -7.59], [2.155, 7.603, -7.584], [-4.307, 6.151, -7.57], [-6.481, 7.681, -7.552], [-4.336, 4.599, -5.42], [-4.336, 10.731, -5.42], [0.0, 4.599, -5.42], [-2.168, 9.198, -5.42], [-6.504, 9.198, -5.42], [-2.168, 3.066, -5.42], [-2.168, 7.665, -3.252], [-6.504, 7.665, -3.252], [-2.168, 1.533, -3.252], [-4.336, 6.132, -3.252], [-4.336, 12.264, -3.252], [0.0, 6.132, -3.252], [-4.336, 4.599, -1.084], [-4.336, 10.731, -1.084], [0.0, 4.599, -1.084], [-2.168, 9.198, -1.084], [-6.504, 9.198, -1.084], [-2.168, 3.066, -1.084], [-2.168, 7.665, 1.084], [-6.504, 7.665, 1.084], [-2.168, 1.533, 1.084], [-4.336, 6.132, 1.084], [4.336, 6.132, 1.084], [0.0, 6.132, 1.084], [-4.336, 4.599, 3.252], [-4.336, 10.731, 3.252], [0.0, 4.599, 3.252], [-2.168, 9.198, 3.252], [-6.504, 9.198, 3.252], [-2.168, 3.066, 3.252], [-2.168, 7.665, 5.42], [-6.504, 7.665, 5.42], [-2.168, 1.533, 5.42], [-4.336, 6.132, 5.42], [4.336, 6.132, 5.42], [0.0, 6.132, 5.42], [-2.143, 9.241, 7.551], [-4.34, 10.737, 7.573], [-0.003, 4.55, 7.584], [-6.498, 9.191, 7.596], [-4.32, 4.634, 7.61], [-2.194, 3.044, 7.634], [-4.337, 6.299, 9.681], [-2.066, 7.654, 9.671], [4.312, 6.18, 9.714], [-0.005, 6.007, 9.784], [-6.55, 7.743, 9.823], [2.116, 7.63, 9.852], [-4.329, 10.44, 11.567], [-1.933, 9.206, 11.79], [-4.506, 5.123, 12.038], [-0.311, 4.803, 12.274], [-2.046, 2.288, 12.4], [-6.27, 8.521, 12.464], [-2.593, 4.468, 13.654], [0.213, 2.616, 13.693], [-5.583, 6.591, 13.789], [0.97, 6.526, 13.829], [3.291, 6.753, 13.95], [-2.593, 10.816, 13.949], [0.294, 8.749, 13.954], [-4.926, 10.676, 13.94], [-1.965, 8.58, 14.035], [-1.353, 6.379, 14.437], [-4.254, 8.386, 14.488], [1.508, 4.366, 14.561], [-3.921, 5.774, 15.147], [-6.891, 7.834, 15.173], [-1.077, 3.764, 15.254], [1.542, 7.418, 15.87], [-3.363, 3.568, 15.978], [-4.254, 11.535, 15.956], [-0.473, 1.552, 16.001], [-6.256, 5.613, 16.005], [-1.35, 9.478, 15.995], [0.183, 5.563, 16.087], [-5.577, 9.622, 16.084], [-2.687, 7.549, 16.116], [-0.271, 7.877, 17.402], [-3.2, 9.952, 17.402], [2.568, 5.87, 17.405], [-3.944, 5.784, 17.443], [-6.865, 7.858, 17.455], [-1.071, 3.753, 17.495], [-1.622, 6.016, 17.558], [-4.529, 8.056, 17.516], [1.256, 3.991, 17.543], [-3.355, 3.571, 18.253], [-6.241, 5.634, 18.258], [-0.473, 1.539, 18.27], [-1.616, 9.088, 18.86], [-4.525, 11.149, 18.87], [1.274, 7.059, 18.903], [-3.351, 6.648, 19.554], [-6.244, 8.699, 19.559], [-0.458, 4.614, 19.585], [-1.027, 6.878, 19.659], [-3.918, 8.913, 19.629], [1.865, 4.833, 19.659], [-4.668, 4.777, 19.723], [-7.566, 6.83, 19.732], [-1.783, 2.743, 19.756], [-2.312, 5.068, 21.054], [-5.197, 7.103, 21.025], [0.59, 3.017, 21.053], [-1.617, 9.102, 21.127], [-4.512, 11.15, 21.129], [1.274, 7.072, 21.163], [-3.634, 3.199, 21.226], [-6.523, 5.23, 21.197], [-0.738, 1.152, 21.23], [-1.034, 6.888, 21.917], [-3.907, 8.915, 21.888], [1.875, 4.84, 21.922], [-3.627, 6.28, 22.51], [-6.508, 8.306, 22.51], [-0.738, 4.215, 22.508], [-5.35, 3.812, 23.253], [-8.232, 5.855, 23.246], [-2.469, 1.806, 23.301], [-3.044, 4.061, 23.329], [-5.914, 6.09, 23.282], [-0.117, 1.991, 23.334], [-2.354, 8.087, 23.394], [-5.206, 10.105, 23.372], [0.541, 6.052, 23.388]]}, "structure_relaxed_in_r2scan": {"lattice_angstrom": [[4.336, 6.132, 0.0], [-8.672, 6.132, 0.0], [2.128, -6.126, 40.847]], "species": ["Ni", "Ni", "Ni", "Si", "Ni", "Ni", "Ni", "Si", "Si", "Si", "Si", "Si", "Si", "Si", "Si", "Ni", "Si", "Si", "Si", "Ni", "Ni", "Ni", "Ni", "Ni", "Ni", "Ga", "Ga", "Sb", "Sb", "Ga", "Sb", "Sb", "Sb", "Ga", "Ga", "Sb", "Ga", "Ga", "Sb", "Ga", "Sb", "Ga", "Sb", "Sb", "Sb", "Sb", "Ga", "Ga", "Ga", "Sb", "Sb", "Sb", "Ga", "Ga", "Ga", "Sb", "Sb", "Sb", "Ga", "Ga", "Ga", "Sb", "Sb", "Sb", "Ga", "Ga", "Ga", "Sb", "Sb", "Sb", "Ga", "Ga", "Ga", "Sb", "Sb", "Sb", "Ga", "Ga", "Ga", "Ga", "Sb", "Sb", "Ga", "Sb", "Ga", "Ga", "Sb", "Ga", "Ga", "Sb", "Sb", "Sb", "Ga", "Sb", "Sb", "Ga", "Ga", "Ni", "Ni", "Ni", "Ni", "Si", "Si", "Si", "Ni", "Ni", "Si", "Si", "Si", "Si", "Si", "Si", "Si", "Ni", "Si", "Ni", "Ni", "Si", "Ni", "Ni", "Ni", "Ni", "Ni", "Ni", "Ni", "Ni", "Ni", "Si", "Si", "Si", "Si", "Si", "Si", "Si", "Si", "Si", "Si", "Si", "Si", "Ni", "Ni", "Ni", "Ni", "Ni", "Ni", "Ni", "Ni", "Ni", "Ni", "Ni", "Ni", "Si", "Si", "Si", "Si", "Si", "Si", "Si", "Si", "Si", "Si", "Si", "Si", "Ni", "Ni", "Ni", "Ni", "Ni", "Ni"], "cartesian_positions_angstrom": [[-3.466, 6.372, -16.13], [-0.63, 4.288, -16.103], [-6.403, 8.437, -16.06], [-4.838, 4.469, -16.055], [-2.82, 10.387, -16.095], [2.912, 6.322, -16.065], [0.043, 8.304, -16.076], [-7.72, 6.527, -15.961], [-1.986, 2.454, -15.937], [0.634, 6.088, -15.296], [-5.063, 10.363, -15.273], [-2.166, 8.14, -15.21], [-1.922, 5.517, -14.474], [-4.743, 7.545, -14.491], [0.807, 3.483, -14.361], [-4.244, 5.344, -14.047], [-0.731, 1.102, -14.054], [-3.753, 3.184, -14.06], [-6.482, 5.11, -13.965], [-7.21, 7.29, -13.896], [-1.434, 3.311, -13.844], [-3.404, 9.409, -13.856], [-0.5, 7.296, -13.707], [2.135, 5.55, -13.691], [-5.851, 9.26, -13.525], [-0.128, 5.056, -12.568], [-4.495, 11.033, -12.47], [1.704, 7.722, -12.188], [-2.313, 8.011, -12.068], [-4.197, 6.095, -11.846], [-6.328, 7.66, -11.593], [-0.072, 4.586, -9.891], [-4.331, 10.817, -9.792], [-2.16, 9.292, -9.743], [-2.185, 2.978, -9.708], [-4.274, 4.581, -9.701], [2.144, 3.181, -9.606], [-0.06, 6.098, -7.64], [-2.166, 7.704, -7.613], [-8.641, 6.159, -7.578], [2.151, 7.589, -7.566], [-4.304, 6.144, -7.568], [-6.481, 7.677, -7.54], [-4.336, 4.599, -5.42], [-4.336, 10.731, -5.42], [0.0, 4.599, -5.42], [-2.168, 9.198, -5.42], [-6.504, 9.198, -5.42], [-2.168, 3.066, -5.42], [-2.168, 7.665, -3.252], [-6.504, 7.665, -3.252], [-2.168, 1.533, -3.252], [-4.336, 6.132, -3.252], [-4.336, 12.264, -3.252], [0.0, 6.132, -3.252], [-4.336, 4.599, -1.084], [-4.336, 10.731, -1.084], [0.0, 4.599, -1.084], [-2.168, 9.198, -1.084], [-6.504, 9.198, -1.084], [-2.168, 3.066, -1.084], [-2.168, 7.665, 1.084], [-6.504, 7.665, 1.084], [-2.168, 1.533, 1.084], [-4.336, 6.132, 1.084], [4.336, 6.132, 1.084], [0.0, 6.132, 1.084], [-4.336, 4.599, 3.252], [-4.336, 10.731, 3.252], [0.0, 4.599, 3.252], [-2.168, 9.198, 3.252], [-6.504, 9.198, 3.252], [-2.168, 3.066, 3.252], [-2.168, 7.665, 5.42], [-6.504, 7.665, 5.42], [-2.168, 1.533, 5.42], [-4.336, 6.132, 5.42], [4.336, 6.132, 5.42], [0.0, 6.132, 5.42], [-2.147, 9.233, 7.545], [-4.335, 10.742, 7.574], [-0.008, 4.539, 7.57], [-6.496, 9.195, 7.591], [-4.33, 4.635, 7.601], [-2.21, 3.042, 7.632], [-4.331, 6.291, 9.669], [-2.073, 7.639, 9.642], [4.272, 6.171, 9.721], [-0.014, 5.995, 9.762], [-6.556, 7.718, 9.803], [2.092, 7.645, 9.864], [-4.344, 10.404, 11.554], [-1.943, 9.167, 11.766], [-4.524, 5.106, 12.028], [-0.316, 4.835, 12.281], [-2.055, 2.261, 12.423], [-6.313, 8.434, 12.44], [-2.597, 4.435, 13.64], [0.18, 2.616, 13.678], [-5.587, 6.561, 13.796], [0.962, 6.545, 13.836], [3.297, 6.734, 13.935], [-2.597, 10.803, 13.939], [0.297, 8.755, 13.99], [-4.925, 10.664, 13.938], [-1.947, 8.578, 14.012], [-1.374, 6.368, 14.406], [-4.226, 8.358, 14.42], [1.484, 4.356, 14.533], [-3.899, 5.785, 15.129], [-6.887, 7.842, 15.144], [-1.071, 3.763, 15.24], [1.546, 7.419, 15.881], [-3.339, 3.572, 16.0], [-4.26, 11.533, 15.944], [-0.472, 1.551, 15.996], [-6.274, 5.611, 16.013], [-1.338, 9.487, 15.971], [0.181, 5.574, 16.073], [-5.573, 9.598, 16.054], [-2.674, 7.563, 16.106], [-0.287, 7.886, 17.412], [-3.201, 9.945, 17.4], [2.569, 5.856, 17.398], [-3.929, 5.773, 17.424], [-6.866, 7.857, 17.427], [-1.063, 3.751, 17.484], [-1.613, 6.021, 17.563], [-4.52, 8.045, 17.509], [1.259, 3.993, 17.541], [-3.354, 3.563, 18.262], [-6.236, 5.634, 18.248], [-0.482, 1.532, 18.263], [-1.609, 9.1, 18.863], [-4.512, 11.166, 18.862], [1.278, 7.071, 18.9], [-3.346, 6.651, 19.546], [-6.245, 8.703, 19.542], [-0.456, 4.616, 19.568], [-1.026, 6.879, 19.682], [-3.918, 8.918, 19.628], [1.868, 4.831, 19.666], [-4.668, 4.791, 19.724], [-7.556, 6.839, 19.724], [-1.773, 2.75, 19.768], [-2.307, 5.077, 21.07], [-5.196, 7.106, 21.022], [0.589, 3.03, 21.066], [-1.622, 9.112, 21.124], [-4.496, 11.157, 21.112], [1.282, 7.075, 21.162], [-3.632, 3.207, 21.239], [-6.513, 5.244, 21.23], [-0.726, 1.157, 21.245], [-1.03, 6.899, 21.933], [-3.916, 8.917, 21.892], [1.886, 4.846, 21.924], [-3.617, 6.314, 22.52], [-6.488, 8.324, 22.517], [-0.726, 4.228, 22.521], [-5.349, 3.823, 23.266], [-8.218, 5.867, 23.24], [-2.458, 1.823, 23.306], [-3.038, 4.087, 23.329], [-5.902, 6.104, 23.314], [-0.106, 2.004, 23.352], [-2.344, 8.108, 23.414], [-5.196, 10.135, 23.379], [0.556, 6.07, 23.396]]}}], "notes_on_the_results": {"notes": ["the search could add or remove atoms at the chemical potentials given, as if from a reservoir, and the interface energy includes what that gained; had the two crystals been their only source, with pure elements left over, the same cells would give 1.26 J/m², or less if those elements reacted in turn", "the calculated gap is 0.2 to 0.4 eV narrower than the measured one"]}, "run_times": ["structure search with the learned potential PET-MAD, 2 runs (112 to 169 atoms): 968 to 1,154 s each on 16 vCPUs (AMD EPYC).", "r²SCAN relaxation in our DFT code, 2 runs (112 to 169 atoms): 164 to 215 s each on 16 vCPUs (AMD EPYC).", "r²SCAN single point in our DFT code (112 atoms): 1,003 s on 16 vCPUs (Intel Xeon).", "r²SCAN single point in our DFT code (169 atoms): 457 s on 60 vCPUs (Intel Xeon)."]}